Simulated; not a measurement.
{"material": "amorphous C₉₄H₆ at 3.098 g/cm³", "family": "covalent amorphous films", "design": {"base": "C", "second": "H", "second_percent": 6, "third": null, "third_percent": 0, "fourth": null, "fourth_percent": 0, "packing": 92}, "nominal_atomic_percent": {"C": 94.0, "H": 6.0}, "method": "One cell of this glass, which learned potentials quenched from the melt and DFT then relaxed. One cell's values scatter about the glass's. Springs hindered gas molecules from forming while it was hot, and where there is Si they also hinder any O from bonding to C or H. The density is an input. So fast a quench leaves far more dangling bonds than a real film has, and the composition may really crystallise or unmix. VASP then calculated the cells in r²SCAN+rVV10 at one k-point, without spin. A cell counts as relaxed if no force is over 0.15 eV/Å. A learned potential proposes how the ions follow a strain or a field, and directions in which it slides are pinned. That can leave one cell's modulus a fifth too high. The moduli are Voigt's averages, an upper bound. Neighbours are counted within 0.4 Å of the sum of their covalent radii but not across four-membered rings, and their means are over the atoms other than hydrogen. The mean bond length averages each kind of bond's median, and leaves out bonds to hydrogen. The formation energy is from the elements' crystals and molecules, whose runs had their own cutoff and k-meshes, with no correction. The electrons' responses are plain r²SCAN's. The spectrum is of independent electrons on a finer mesh, with the empty bands raised by HSE06's shift. The index is at 633 nm, from ε∞ in a finite field, with that spectrum's dispersion. A defect's absorption can pull a cell's index below √ε∞.", "check_against_measurements": {"summary": "Against measurements on deposited films, at their measured densities, this method's mean error, and its root-mean-square error in a change, were: Young's modulus 15% high and 31% (9 cases, and 4 with no value); index 31% high and 76% (10 cases, and 7 with no value); dielectric constant κ 4% low and 23% (13 cases, and 1 with no value). Over amorphous materials of all sorts, they were 1% high and 2% for 50 bond lengths, and 1% high and 13% for 53 coordination numbers. The index did no better than predicting no change. No formation energy or thermal conductivity was compared.", "properties": {"Young's modulus": {"bar": "missed, with an error in a change of 31%, against a bar of 22% and 143% for predicting no change", "least_change_taken_as_resolved": "37%"}, "dielectric constant κ": {"bar": "missed, with an error in a change of 23%, against a bar of 15% and 40% for predicting no change", "least_change_taken_as_resolved": "27%"}, "mean bond length": {"bar": "missed, with an error in a change of 2.7% among films, against a bar of 2% and 22% for predicting no change", "least_change_taken_as_resolved": "4%"}, "mean coordination number": {"bar": "missed, with an error in a change of 13% (15% among films), against a bar of 10% and 69% for predicting no change", "least_change_taken_as_resolved": "17%"}}, "failed": {"refractive index": "an error in a change of 76%, against a bar of 3.5% and 18% for predicting no change"}}, "atoms_in_the_cell": {"C": 96, "H": 6}, "density_g_per_cm3": 3.098, "youngs_modulus_gpa": 730.733, "mean_coordination": 3.792, "mean_bond_length_angstrom": 1.523, "formation_energy_ev_per_atom": 0.616, "pressure_gpa": 10.887, "bulk_modulus_gpa": 361.552, "shear_modulus_gpa": 314.118, "failures": [], "structure_from_the_learned_potential": {"cubic_cell_side_angstrom": 8.533, "positions_angstrom": {"C": [[8.046, 3.391, 7.708], [1.762, 4.869, 1.492], [6.229, 3.028, 4.997], [0.449, 0.333, 5.834], [3.465, 4.836, 2.982], [2.488, 8.304, 0.2], [2.9, 4.959, 5.458], [0.474, 3.215, 2.951], [0.59, 5.209, 4.83], [5.888, 1.76, 5.676], [6.312, 5.296, 7.81], [3.911, 3.851, 5.614], [6.952, 5.672, 5.617], [8.423, 2.822, 6.371], [3.87, 5.754, 0.382], [4.597, 2.011, 6.367], [7.685, 3.226, 5.053], [2.152, 7.159, 4.438], [4.662, 1.7, 1.735], [7.865, 7.233, 3.623], [5.524, 5.447, 5.552], [2.955, 8.303, 1.675], [3.847, 3.868, 1.989], [2.473, 0.113, 4.483], [1.569, 0.984, 8.401], [8.096, 1.058, 1.681], [8.307, 6.306, 1.403], [6.552, 0.411, 3.516], [2.547, 5.357, 6.861], [3.883, 5.893, 7.443], [2.422, 3.476, 1.312], [8.186, 2.361, 3.782], [5.117, 5.126, 6.968], [7.029, 4.724, 3.357], [1.733, 0.832, 5.4], [4.846, 1.924, 0.243], [3.627, 8.378, 7.796], [1.839, 4.107, 7.501], [7.933, 4.077, 2.177], [4.113, 7.342, 7.13], [6.193, 0.586, 4.849], [6.63, 6.188, 3.084], [7.748, 4.758, 4.754], [8.165, 1.341, 6.576], [2.511, 6.05, 0.897], [0.83, 1.558, 1.188], [4.86, 7.752, 5.954], [5.232, 4.142, 4.928], [2.731, 3.216, 8.369], [4.177, 0.436, 2.344], [0.166, 5.879, 7.559], [1.75, 7.023, 8.476], [7.253, 7.127, 5.983], [0.405, 4.509, 8.175], [6.411, 1.533, 8.329], [3.986, 1.27, 7.628], [6.194, 7.765, 1.297], [5.276, 6.803, 3.43], [7.364, 6.035, 7.0], [4.59, 4.496, 0.813], [7.585, 1.346, 3.007], [8.428, 7.556, 5.203], [3.903, 6.223, 3.09], [3.384, 6.284, 4.603], [1.378, 2.592, 1.908], [3.773, 2.082, 3.93], [1.225, 4.27, 3.741], [0.3, 6.919, 2.695], [1.625, 4.224, 5.121], [6.146, 4.975, 0.795], [6.929, 3.696, 1.179], [5.522, 8.15, 2.644], [0.405, 0.512, 7.508], [4.815, 6.662, 4.948], [4.606, 2.781, 2.782], [3.531, 2.467, 5.367], [6.28, 8.242, 6.039], [1.994, 5.117, 2.908], [1.454, 6.38, 6.905], [2.245, 2.065, 6.091], [1.356, 3.258, 6.213], [4.624, 3.635, 6.96], [1.705, 6.651, 3.061], [8.154, 8.204, 8.351], [2.585, 1.874, 7.679], [5.768, 3.631, 3.644], [0.316, 4.894, 1.199], [1.056, 6.647, 5.354], [3.508, 0.799, 3.662], [7.161, 0.325, 0.702], [2.833, 6.918, 2.147], [7.208, 2.793, 0.078], [6.692, 1.092, 6.82], [4.275, 3.394, 8.352], [0.246, 6.975, 0.175], [6.766, 6.32, 1.575]], "H": [[4.282, 0.026, 5.533], [3.599, 4.308, 3.874], [6.786, 4.334, 7.534], [2.141, 0.304, 2.158], [4.479, 6.547, 0.767], [5.447, 7.712, 0.512]]}}, "structure_relaxed_by_dft": {"cubic_cell_side_angstrom": 8.533, "positions_angstrom": {"C": [[8.029, 3.394, 7.691], [1.762, 4.86, 1.487], [6.232, 3.047, 5.003], [0.446, 0.33, 5.82], [3.461, 4.834, 2.992], [2.496, 8.312, 0.207], [2.896, 4.958, 5.459], [0.492, 3.205, 2.965], [0.598, 5.208, 4.833], [5.909, 1.779, 5.676], [6.305, 5.328, 7.834], [3.91, 3.851, 5.627], [6.951, 5.672, 5.619], [8.422, 2.813, 6.368], [3.872, 5.765, 0.382], [4.606, 2.007, 6.363], [7.69, 3.219, 5.056], [2.15, 7.157, 4.428], [4.715, 1.714, 1.732], [7.911, 7.143, 3.624], [5.519, 5.449, 5.56], [2.977, 8.314, 1.674], [3.844, 3.869, 1.994], [2.484, 0.116, 4.483], [1.566, 0.982, 8.404], [8.075, 1.064, 1.678], [8.309, 6.287, 1.401], [6.487, 0.496, 3.489], [2.543, 5.351, 6.868], [3.876, 5.888, 7.444], [2.43, 3.469, 1.315], [8.206, 2.343, 3.807], [5.119, 5.121, 6.974], [7.018, 4.704, 3.346], [1.74, 0.826, 5.401], [4.856, 1.939, 0.227], [3.629, 8.378, 7.797], [1.822, 4.098, 7.503], [7.923, 4.052, 2.177], [4.106, 7.336, 7.132], [6.162, 0.621, 4.822], [6.647, 6.181, 3.094], [7.75, 4.742, 4.753], [8.169, 1.333, 6.578], [2.512, 6.054, 0.896], [0.835, 1.559, 1.188], [4.851, 7.745, 5.954], [5.231, 4.146, 4.94], [2.727, 3.214, 8.373], [4.212, 0.439, 2.344], [0.165, 5.888, 7.561], [1.753, 7.025, 8.475], [7.244, 7.124, 5.958], [0.403, 4.508, 8.162], [6.404, 1.532, 8.31], [3.988, 1.27, 7.625], [6.194, 7.766, 1.311], [5.292, 6.802, 3.452], [7.361, 6.05, 6.998], [4.585, 4.507, 0.817], [7.546, 1.361, 2.998], [8.427, 7.548, 5.183], [3.91, 6.215, 3.092], [3.375, 6.278, 4.606], [1.392, 2.572, 1.919], [3.778, 2.098, 3.93], [1.227, 4.269, 3.748], [0.318, 6.901, 2.678], [1.624, 4.223, 5.133], [6.119, 4.997, 0.796], [6.918, 3.644, 1.182], [5.544, 8.14, 2.667], [0.402, 0.513, 7.523], [4.809, 6.656, 4.954], [4.625, 2.817, 2.788], [3.53, 2.463, 5.363], [6.251, 8.234, 6.001], [1.995, 5.122, 2.907], [1.459, 6.383, 6.909], [2.25, 2.063, 6.096], [1.351, 3.251, 6.219], [4.625, 3.647, 6.951], [1.723, 6.658, 3.051], [8.144, 8.198, 8.361], [2.585, 1.872, 7.674], [5.765, 3.628, 3.649], [0.309, 4.874, 1.189], [1.055, 6.643, 5.351], [3.52, 0.816, 3.66], [7.15, 0.338, 0.699], [2.849, 6.92, 2.147], [7.204, 2.787, 0.046], [6.69, 1.083, 6.805], [4.26, 3.402, 8.347], [0.247, 6.955, 0.17], [6.765, 6.313, 1.583]], "H": [[4.249, 0.01, 5.542], [3.607, 4.311, 3.882], [6.769, 4.379, 7.541], [2.163, 0.321, 2.158], [4.48, 6.56, 0.766], [5.433, 7.733, 0.535]]}}, "run_times": ["melt and quenches on learned NEPs in LAMMPS, and an anneal on PET-MAD-S 1.6, 6 runs (102 to 103 atoms): 3,325 to 3,573 s each on 4 vCPUs (Intel Xeon).", "r²SCAN+rVV10 relaxation in VASP, 6 runs (102 to 103 atoms): 177 to 1,112 s each on 16 vCPUs (AMD EPYC, Intel Xeon).", "r²SCAN response to a field in VASP, with no result, 3 runs: 42 to 62 s each on 16 vCPUs (AMD EPYC).", "r²SCAN+rVV10 elastic constants in VASP, 6 runs (102 to 103 atoms): 334 to 1,109 s each on 16 vCPUs (AMD EPYC, Intel Xeon).", "HSE06 levels in VASP, 4 runs (102 to 103 atoms): 65 to 170 s each on 16 vCPUs (AMD EPYC).", "r²SCAN optical spectrum in VASP, 4 runs (102 to 103 atoms): 304 to 350 s each on 16 vCPUs (AMD EPYC, Intel Xeon).", "r²SCAN response to a field in VASP (102 atoms): 939 s on 16 vCPUs (AMD EPYC).", "r²SCAN+rVV10 force constants in VASP (102 atoms): 614 s on 16 vCPUs (AMD EPYC)."]}